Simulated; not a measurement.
{"formula": "HfTi4In5", "space_group": "P4/mmm", "property": "magnetic ground state among collinear orders", "method": {"name": "r²SCAN", "program": "dft", "known_error": "On metals with no moment on V to Ni or in an f shell in our tests, it told rightly whether a magnet has a net moment or is an antiferromagnet in 4 of 7, gave moments to 7 of 18 that have no magnetic order, and made weak magnets' moments several times too large. Its competing phases and elements may have used any of our builds. Put on one zero, their energies agreed within 0.13 meV per atom in nine of ten, but about one magnetic run in fifty ended in another state."}, "notes": ["The moments are spins alone, and a site's is that within a sphere whose radius is about 0.4 of its atom's shortest bond.", "A label such as Ti1 counts that element's sites, in the structure's order.", "The values with spin–orbit coupling rest on a further run, with no atom moved and the spins started along c. All the others leave it out."], "caution": "Some of these results are doubtful; see the notes after them.", "values": {"magnetic_order": "antiferromagnetic", "kind_of_order_is_decided_in_this_method": true, "net_moment_μB_per_formula_unit": 0.0, "site_moments_μB": {"Hf": [0.03, -0.03], "Ti1": [0.88, -0.88], "Ti2": [0.83, -0.83]}, "with_spin_orbit": {"sizes_of_spin_moments_μB": {"Ti": 0.87}}, "without_it_on_the_same_k_points": {"sizes_of_spin_moments_μB": {"Ti": 0.87}}, "list_of_orders": [{"order": "spins opposed in all of the Ti1–Ti1 pairs at 3.01 Å, all of the Ti2–Ti2 pairs at 4.22 Å, none of the Ti1–Ti1 pairs at 4.25 Å and all at 8.80 Å (0.7 μB on Ti)", "energy_meV_per_magnetic_atom": -12.2}, {"order": "spins opposed in all of the Ti1–Ti1 pairs at 3.01 Å, all of the Ti2–Ti2 pairs at 4.22 Å, none of the Ti1–Ti1 pairs at 4.25 Å and none at 8.80 Å (0.7 μB on Ti)", "energy_meV_per_magnetic_atom": -10.1}, {"order": "spins opposed in all of the Ti1–Ti1 pairs at 3.01 Å, none of the Ti2–Ti2 pairs at 4.22 Å, none of the Ti1–Ti1 pairs at 4.25 Å and none at 8.80 Å (0.6 μB on Ti)", "energy_meV_per_magnetic_atom": -9.3}, {"order": "the ground state's order (spins opposed in half of the Ti1–Ti1 pairs at 3.01 Å, all of the Ti2–Ti2 pairs at 4.22 Å, all of the Ti1–Ti1 pairs at 4.25 Å and none at 8.80 Å)", "energy_meV_per_magnetic_atom": -8.1}, {"order": "no moments", "energy_meV_per_magnetic_atom": 0}]}, "structure": {"cell": {"a": 3.006, "c": 21.765}, "sites": [["Hf", "1a", 0, 0, 0], ["Ti", "2g", 0, 0, 0.2034], ["Ti", "2g", 0, 0, 0.4013], ["In", "1d", 0.5, 0.5, 0.5], ["In", "2h", 0.5, 0.5, 0.1054], ["In", "2h", 0.5, 0.5, 0.3025]], "relaxed_in": "r²SCAN", "starting_structure": "a calculated one from the Alexandria database"}, "ground_state": {"method": "r²SCAN", "program": "dft", "energy_above_hull_meV_per_atom": 7}, "notes_on_the_results": {"notes": ["By their coarse meshes of k-points, the list's energies can be several meV off.", "Spins are opposed in half of the Ti1–Ti1 pairs at 3.01 Å and in half of the Ti2–Ti2 pairs at 3.01 Å. Only some starts reach its moments, and DFT often gives such a metal moments that the real one lacks, so this one's may not be real.", "This is the lowest state found from 16 collinear starts. The list's distances and energies, per Ti, are from rougher runs with fewer k-points, on the structure relaxed from parallel spins. With the two compared states relaxed and with the full k-points, this state lies 11.8 meV per Ti below the state without moments. The order that is lowest in the list ends 0.3 meV per Ti above this one. The list leaves out further states, from −7.7 up.", "In its magnetic order, a distortion strains the crystal by up to 0.5%, which is averaged out in the structure that is given."]}}